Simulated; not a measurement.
{"formula": "CuScTeO6", "space_group": "P4_2nm", "property": "electric field gradients and quadrupole couplings", "method": {"name": "r²SCAN", "program": "dft", "known_error": "In our tests on 74 crystals, none a known magnet or with a U, 83 quadrupole couplings lay typically 10% from the measured ones, but small ones can be far off, and in four salts with nearly degenerate d orbitals Fe's Mössbauer splittings were mostly 1.6 to 3 times too large."}, "notes": ["The gradients are for atoms at rest. Vzz is the tensor's principal value of largest size. A coupling is the size of eQVzz/h, for the isotope's tabulated quadrupole moment Q (Stone, IAEA, INDC(NDS)-0833, 2021). A site's number counts its element's sites in the structure's order.", "Spin–orbit coupling is left out, which can move the gradients at and beside Te. In our tests it moved some heavy elements' by next to nothing, and Bi's in Bi₂Se₃ by over half.", "The remaining notes are on the crystal's structure and ground state.", "r²SCAN can choose the wrong magnetic order, or give one to a crystal that really has none."], "caution": "Some of these results are doubtful; see the notes after them.", "values": {"sites": {"Cu": {"Vzz_1e21_V_per_m2": 0.78, "asymmetry": 0.38, "Vzz_axis": "at right angles to c (towards a neighbouring O)", "isotope": "63Cu", "quadrupole_coupling_size_MHz": 4.15, "highest_NQR_line_MHz": 2.12}, "Sc": {"Vzz_1e21_V_per_m2": 2.14, "asymmetry": 0.53, "isotope": "45Sc", "quadrupole_coupling_size_MHz": 11.4, "highest_NQR_line_MHz": 2.37}, "Te": {"Vzz_1e21_V_per_m2": -3.45, "asymmetry": 0.5}, "O1": {"Vzz_1e21_V_per_m2": -10.7, "asymmetry": 1.0, "isotope": "17O", "quadrupole_coupling_size_MHz": 6.61, "highest_NQR_line_MHz": 1.75}, "O2": {"Vzz_1e21_V_per_m2": 13.4, "asymmetry": 0.76, "isotope": "17O", "quadrupole_coupling_size_MHz": 8.27, "highest_NQR_line_MHz": 2.27}, "O3": {"Vzz_1e21_V_per_m2": 12.5, "asymmetry": 0.65, "isotope": "17O", "quadrupole_coupling_size_MHz": 7.71, "highest_NQR_line_MHz": 2.16}}}, "structure": {"cell": {"a": 4.656, "c": 9.206}, "sites": [["Cu", "2a", 0, 0, 0], ["Sc", "2a", 0, 0, 0.3285], ["Te", "2a", 0, 0, 0.665], ["O", "4c", 0.1846, 0.1846, 0.8277], ["O", "4c", 0.196, 0.196, 0.5097], ["O", "4c", 0.2061, 0.2061, 0.1616]], "relaxed_in": "r²SCAN", "starting_structure": "a calculated one from the Alexandria database"}, "ground_state": {"method": "r²SCAN", "program": "dft", "energy_above_hull_meV_per_atom": 54, "magnetic_order": "antiferromagnetic"}, "notes_on_the_results": {"notes": ["By Löwdin's projections, Cu's d orbitals hold 8.97 electrons, and dxy + dx²−y² − (dxz + dyz)/2 − dz² is +0.03, with z along the axis of Vzz. These counts move charge from anions to cations, so they compare only between sites with like neighbours, and to about 0.03 electron. A positive imbalance makes Vzz more positive, but uneven p orbitals, which aren't counted, often outweigh it.", "The gradients are those of the magnetic state, whose order, uneven filling of the orbitals or slight distortion can give a site a gradient or an asymmetry that the structure's symmetry forbids. Where it makes a site's atoms differ, the largest is given. Vzz runs from −10.7 to +10.6 at O1. An NQR line leaves out the hyperfine field of that order, which would split it.", "Where the asymmetry is near 1, Vzz's sign and axis say little.", "The remaining notes are on the crystal's structure and ground state.", "Without a U, the gap in r²SCAN of a compound with moments on an open d shell can be several times too narrow."]}, "run_times": {"this_property": ["r²SCAN single point with electric field gradients (36 atoms, 90 k-points, spin-polarised): 80 s on 16 vCPUs (Intel Xeon).", "r²SCAN single point (36 atoms, 90 k-points, spin-polarised): 81 s on 16 vCPUs (Intel Xeon).", "Together these used 43 vCPU-minutes."]}}